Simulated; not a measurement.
{"material": "amorphous In₀.₆Zn₀.₄O₁.₃ on GaN", "family": "amorphous insulators on GaN and silicon carbide", "design": {"channel": "GaN", "host": "In", "guest": "Zn", "share": 0.4, "nitrogen": 0}, "what": "one periodic stack of amorphous In₀.₆Zn₀.₄O₁.₃ and GaN(0001), with two interfaces", "formula": "Ga120In34Zn23H18N120O83", "method": "Quenched from the melt with the learned potential PET-MAD, and partly relaxed in r²SCAN with the channel's inner planes held. The barriers use this stack's line-up, HSE06 edges for the channel, and dielectric-dependent PBE0 edges for the vibrating glass. The channel is two mirrored halves, whose backs are capped with hydrogen and face each other across a gap.", "check_against_measurements": {"summary": "Barriers for holes were compared with 18 photoemission values from three groups, mostly of simple oxides on GaN. A change of insulator within one group's values was 0.63 eV off, against 1.03 eV for predicting no change, but among the metal oxides alone it was hardly better than predicting no change. Barriers for electrons failed the same check (1.6 eV off, no better than no change), and oxynitrides, the interface's own dipole and the other properties are unchecked.", "properties": {"barrier for holes": {"bar": "missed, with an error in a change of 0.63 eV, where 0.5 was allowed and predicting no change gives 1.03", "least_change_taken_as_resolved": "0.65 eV"}}, "failed": {"barrier for electrons": "an error in a change of 1.63 eV, against a bar of 0.50 and 1.60 for predicting no change"}}, "known_limit": "Against 12 measured cases on GaN and SiC, ten of this method's conduction edges were within about 0.8 eV, as often high as low. MgO's was about 3 eV too low, and that of an oxide of Al and Ti 1.5 eV too high. So a change in the barrier for electrons between insulators was no better than predicting none.", "caveats": ["By our own rule, a cell is partly crystallised if its cations' strongest Bragg peak is over half a perfect crystal's. Glassy ones have 0.15 to 0.4 of it, and some lie between.", "The hybrid's gaps of these glasses can miss those of real films by about 2 eV either way. Silica's is 9.9 eV against a measured 8.9 (Afanas'ev and Stesmans, 2000), and MgO's barriers on GaN are 2.3 eV for holes and 0.1 for electrons, against a measured 1.2 and 2.8 (Supardan and colleagues, 2019)."], "quench_ps": 14.4, "partly_crystallised": false, "strongest_bragg_peak_of_the_cations": 0.402, "barriers_ev": {"electrons": -1.351, "holes": 0.523}, "r2scan_gap_at_one_k_point_ev": 1.799, "largest_force_left_ev_angstrom": 0.064, "structure_from_learned_potential": {"lattice_angstrom": [[9.567, 5.524, 0.0], [-9.567, 5.524, 0.0], [0.0, 0.0, 46.951]], "sites_fractional": [["Ga", 0.0074, 0.5104, 0.5976], ["Ga", 0.1719, 0.8428, 0.5987], ["Ga", 0.0071, 0.0096, 0.5975], ["Ga", 0.1707, 0.3409, 0.5983], ["Ga", 0.3383, 0.6758, 0.5973], ["Ga", 0.3395, 0.1767, 0.598], ["Ga", 0.5067, 0.5083, 0.5978], ["Ga", 0.6728, 0.8416, 0.5972], ["Ga", 0.5048, 0.0094, 0.5975], ["Ga", 0.6729, 0.3415, 0.5974], ["Ga", 0.8394, 0.6759, 0.597], ["Ga", 0.8401, 0.1761, 0.5975], ["N", 0.1727, 0.6769, 0.5839], ["N", 0.3378, 0.0082, 0.5842], ["N", 0.1728, 0.1763, 0.5839], ["N", 0.338, 0.5074, 0.5845], ["N", 0.5055, 0.842, 0.5841], ["N", 0.5064, 0.3418, 0.5838], ["N", 0.6715, 0.6745, 0.5836], ["N", 0.8391, 0.0081, 0.5839], ["N", 0.672, 0.1739, 0.5839], ["N", 0.8393, 0.5078, 0.5838], ["N", 0.0066, 0.8425, 0.5838], ["N", 0.0061, 0.3425, 0.5839], ["Ga", 0.1673, 0.6681, 0.5425], ["Ga", 0.3336, 0.0008, 0.5427], ["Ga", 0.1676, 0.168, 0.5426], ["Ga", 0.3338, 0.5006, 0.5427], ["Ga", 0.5007, 0.8345, 0.5425], ["Ga", 0.5007, 0.3343, 0.5425], ["Ga", 0.6672, 0.6674, 0.5423], ["Ga", 0.8342, 0.001, 0.5425], ["Ga", 0.6674, 0.1675, 0.5424], ["Ga", 0.8341, 0.5008, 0.5424], ["Ga", 0.0012, 0.8346, 0.5425], ["Ga", 0.001, 0.3345, 0.5425], ["N", 0.0, 0.5, 0.5286], ["N", 0.1667, 0.8333, 0.5286], ["N", 0.0, 0.0, 0.5286], ["N", 0.1667, 0.3333, 0.5286], ["N", 0.3333, 0.6667, 0.5286], ["N", 0.3333, 0.1667, 0.5286], ["N", 0.5, 0.5, 0.5286], ["N", 0.6667, 0.8333, 0.5286], ["N", 0.5, 0.0, 0.5286], ["N", 0.6667, 0.3333, 0.5286], ["N", 0.8333, 0.6667, 0.5286], ["N", 0.8333, 0.1667, 0.5286], ["Ga", 0.0, 0.5, 0.487], ["Ga", 0.1667, 0.8333, 0.487], ["Ga", 0.0, 0.0, 0.487], ["Ga", 0.1667, 0.3333, 0.487], ["Ga", 0.3333, 0.6667, 0.487], ["Ga", 0.3333, 0.1667, 0.487], ["Ga", 0.5, 0.5, 0.487], ["Ga", 0.6667, 0.8333, 0.487], ["Ga", 0.5, 0.0, 0.487], ["Ga", 0.6667, 0.3333, 0.487], ["Ga", 0.8333, 0.6667, 0.487], ["Ga", 0.8333, 0.1667, 0.487], ["N", 0.1667, 0.6667, 0.4733], ["N", 0.3333, 1.0, 0.4733], ["N", 0.1667, 0.1667, 0.4733], ["N", 0.3333, 0.5, 0.4733], ["N", 0.5, 0.8333, 0.4733], ["N", 0.5, 0.3333, 0.4733], ["N", 0.6667, 0.6667, 0.4733], ["N", 0.8333, 1.0, 0.4733], ["N", 0.6667, 0.1667, 0.4733], ["N", 0.8333, 0.5, 0.4733], ["N", 0.0, 0.8333, 0.4733], ["N", 1.0, 0.3333, 0.4733], ["Ga", 0.1667, 0.6667, 0.4316], ["Ga", 0.3333, 1.0, 0.4316], ["Ga", 0.1667, 0.1667, 0.4316], ["Ga", 0.3333, 0.5, 0.4316], ["Ga", 0.5, 0.8333, 0.4316], ["Ga", 0.5, 0.3333, 0.4316], ["Ga", 0.6667, 0.6667, 0.4316], ["Ga", 0.8333, 1.0, 0.4316], ["Ga", 0.6667, 0.1667, 0.4316], ["Ga", 0.8333, 0.5, 0.4316], ["Ga", 0.0, 0.8333, 0.4316], ["Ga", 1.0, 0.3333, 0.4316], ["N", 0.0, 0.5, 0.418], ["N", 0.1667, 0.8333, 0.418], ["N", 0.0, 0.0, 0.418], ["N", 0.1667, 0.3333, 0.418], ["N", 0.3333, 0.6667, 0.418], ["N", 0.3333, 0.1667, 0.418], ["N", 0.5, 0.5, 0.418], ["N", 0.6667, 0.8333, 0.418], ["N", 0.5, 0.0, 0.418], ["N", 0.6667, 0.3333, 0.418], ["N", 0.8333, 0.6667, 0.418], ["N", 0.8333, 0.1667, 0.418], ["Ga", 0.0, 0.5, 0.3763], ["Ga", 0.1667, 0.8333, 0.3763], ["Ga", 0.0, 0.0, 0.3763], ["Ga", 0.1667, 0.3333, 0.3763], ["Ga", 0.3333, 0.6667, 0.3763], ["Ga", 0.3333, 0.1667, 0.3763], ["Ga", 0.5, 0.5, 0.3763], ["Ga", 0.6667, 0.8333, 0.3763], ["Ga", 0.5, 0.0, 0.3763], ["Ga", 0.6667, 0.3333, 0.3763], ["Ga", 0.8333, 0.6667, 0.3763], ["Ga", 0.8333, 0.1667, 0.3763], ["N", 0.1667, 0.6667, 0.3627], ["N", 0.3333, 1.0, 0.3627], ["N", 0.1667, 0.1667, 0.3627], ["N", 0.3333, 0.5, 0.3627], ["N", 0.5, 0.8333, 0.3627], ["N", 0.5, 0.3333, 0.3627], ["N", 0.6667, 0.6667, 0.3627], ["N", 0.8333, 1.0, 0.3627], ["N", 0.6667, 0.1667, 0.3627], ["N", 0.8333, 0.5, 0.3627], ["N", 0.0, 0.8333, 0.3627], ["N", 1.0, 0.3333, 0.3627], ["H", 0.3333, 1.0, 0.341], ["H", 0.1667, 0.1667, 0.341], ["H", 0.3333, 0.5, 0.341], ["H", 0.5, 0.8333, 0.341], ["H", 0.6667, 0.6667, 0.341], ["H", 0.6667, 0.1667, 0.341], ["H", 0.8333, 0.5, 0.341], ["H", 0.0, 0.8333, 0.341], ["H", 1.0, 0.3333, 0.341], ["Ga", 0.9993, 0.4958, 0.0003], ["Ga", 0.1653, 0.8273, 0.9993], ["Ga", 0.9978, 0.996, 0.9996], ["Ga", 0.1653, 0.3278, 0.0007], ["Ga", 0.332, 0.6597, 0.9995], ["Ga", 0.3321, 0.1607, 0.9992], ["Ga", 0.497, 0.4922, 0.9997], ["Ga", 0.6649, 0.8282, 0.9997], ["Ga", 0.4964, 0.9924, 0.9999], ["Ga", 0.6632, 0.3263, 0.0008], ["Ga", 0.8312, 0.6611, 0.0013], ["Ga", 0.8308, 0.1612, 0.0007], ["N", 0.166, 0.6619, 0.0135], ["N", 0.3309, 0.9937, 0.0134], ["N", 0.165, 0.1607, 0.0136], ["N", 0.3321, 0.4947, 0.0139], ["N", 0.4981, 0.8271, 0.0134], ["N", 0.4976, 0.3273, 0.0139], ["N", 0.6639, 0.6613, 0.0135], ["N", 0.8311, 0.9945, 0.0137], ["N", 0.6631, 0.1595, 0.0138], ["N", 0.8316, 0.4942, 0.0138], ["N", 0.9991, 0.8294, 0.0133], ["N", 0.9979, 0.3289, 0.0138], ["Ga", 0.167, 0.6664, 0.055], ["Ga", 0.3331, 0.9994, 0.0549], ["Ga", 0.1667, 0.1658, 0.055], ["Ga", 0.3334, 0.4996, 0.0551], ["Ga", 0.4998, 0.8326, 0.055], ["Ga", 0.4994, 0.3325, 0.0551], ["Ga", 0.666, 0.666, 0.0551], ["Ga", 0.8332, 0.9991, 0.0551], ["Ga", 0.6661, 0.1655, 0.0553], ["Ga", 0.8333, 0.4991, 0.0554], ["Ga", 0.0005, 0.8334, 0.055], ["Ga", 0.9999, 0.3329, 0.0552], ["N", 0.0, 0.5, 0.0689], ["N", 0.1667, 0.8333, 0.0689], ["N", 0.0, 0.0, 0.0689], ["N", 0.1667, 0.3333, 0.0689], ["N", 0.3333, 0.6667, 0.0689], ["N", 0.3333, 0.1667, 0.0689], ["N", 0.5, 0.5, 0.0689], ["N", 0.6667, 0.8333, 0.0689], ["N", 0.5, 0.0, 0.0689], ["N", 0.6667, 0.3333, 0.0689], ["N", 0.8333, 0.6667, 0.0689], ["N", 0.8333, 0.1667, 0.0689], ["Ga", 0.0, 0.5, 0.1106], ["Ga", 0.1667, 0.8333, 0.1106], ["Ga", 0.0, 0.0, 0.1106], ["Ga", 0.1667, 0.3333, 0.1106], ["Ga", 0.3333, 0.6667, 0.1106], ["Ga", 0.3333, 0.1667, 0.1106], ["Ga", 0.5, 0.5, 0.1106], ["Ga", 0.6667, 0.8333, 0.1106], ["Ga", 0.5, 0.0, 0.1106], ["Ga", 0.6667, 0.3333, 0.1106], ["Ga", 0.8333, 0.6667, 0.1106], ["Ga", 0.8333, 0.1667, 0.1106], ["N", 0.1667, 0.6667, 0.1243], ["N", 0.3333, 1.0, 0.1243], ["N", 0.1667, 0.1667, 0.1243], ["N", 0.3333, 0.5, 0.1243], ["N", 0.5, 0.8333, 0.1243], ["N", 0.5, 0.3333, 0.1243], ["N", 0.6667, 0.6667, 0.1243], ["N", 0.8333, 1.0, 0.1243], ["N", 0.6667, 0.1667, 0.1243], ["N", 0.8333, 0.5, 0.1243], ["N", 0.0, 0.8333, 0.1243], ["N", 1.0, 0.3333, 0.1243], ["Ga", 0.1667, 0.6667, 0.166], ["Ga", 0.3333, 1.0, 0.166], ["Ga", 0.1667, 0.1667, 0.166], ["Ga", 0.3333, 0.5, 0.166], ["Ga", 0.5, 0.8333, 0.166], ["Ga", 0.5, 0.3333, 0.166], ["Ga", 0.6667, 0.6667, 0.166], ["Ga", 0.8333, 1.0, 0.166], ["Ga", 0.6667, 0.1667, 0.166], ["Ga", 0.8333, 0.5, 0.166], ["Ga", 0.0, 0.8333, 0.166], ["Ga", 1.0, 0.3333, 0.166], ["N", 0.0, 0.5, 0.1796], ["N", 0.1667, 0.8333, 0.1796], ["N", 0.0, 0.0, 0.1796], ["N", 0.1667, 0.3333, 0.1796], ["N", 0.3333, 0.6667, 0.1796], ["N", 0.3333, 0.1667, 0.1796], ["N", 0.5, 0.5, 0.1796], ["N", 0.6667, 0.8333, 0.1796], ["N", 0.5, 0.0, 0.1796], ["N", 0.6667, 0.3333, 0.1796], ["N", 0.8333, 0.6667, 0.1796], ["N", 0.8333, 0.1667, 0.1796], ["Ga", 0.0, 0.5, 0.2213], ["Ga", 0.1667, 0.8333, 0.2213], ["Ga", 0.0, 0.0, 0.2213], ["Ga", 0.1667, 0.3333, 0.2213], ["Ga", 0.3333, 0.6667, 0.2213], ["Ga", 0.3333, 0.1667, 0.2213], ["Ga", 0.5, 0.5, 0.2213], ["Ga", 0.6667, 0.8333, 0.2213], ["Ga", 0.5, 0.0, 0.2213], ["Ga", 0.6667, 0.3333, 0.2213], ["Ga", 0.8333, 0.6667, 0.2213], ["Ga", 0.8333, 0.1667, 0.2213], ["N", 0.1667, 0.6667, 0.2349], ["N", 0.3333, 1.0, 0.2349], ["N", 0.1667, 0.1667, 0.2349], ["N", 0.3333, 0.5, 0.2349], ["N", 0.5, 0.8333, 0.2349], ["N", 0.5, 0.3333, 0.2349], ["N", 0.6667, 0.6667, 0.2349], ["N", 0.8333, 1.0, 0.2349], ["N", 0.6667, 0.1667, 0.2349], ["N", 0.8333, 0.5, 0.2349], ["N", 0.0, 0.8333, 0.2349], ["N", 1.0, 0.3333, 0.2349], ["H", 0.3333, 1.0, 0.2566], ["H", 0.1667, 0.1667, 0.2566], ["H", 0.3333, 0.5, 0.2566], ["H", 0.5, 0.8333, 0.2566], ["H", 0.6667, 0.6667, 0.2566], ["H", 0.6667, 0.1667, 0.2566], ["H", 0.8333, 0.5, 0.2566], ["H", 0.0, 0.8333, 0.2566], ["H", 1.0, 0.3333, 0.2566], ["In", 0.6515, 0.6484, 0.9363], ["O", 0.3055, 0.3152, 0.915], ["O", 0.1627, 0.3205, 0.9615], ["O", 0.0106, 0.6849, 0.6863], ["Zn", 0.1961, 0.6815, 0.7815], ["In", 0.385, 0.2824, 0.7703], ["O", 0.8457, 0.5505, 0.7372], ["O", 0.8203, 0.995, 0.8418], ["In", 0.5673, 0.1114, 0.7646], ["O", 0.8317, 0.3152, 0.9112], ["In", 0.8164, 0.1236, 0.8793], ["O", 0.1434, 0.4787, 0.91], ["In", 0.4938, 0.8199, 0.9337], ["O", 0.484, 0.6456, 0.9123], ["O", 0.8807, 0.0907, 0.7475], ["O", 0.9417, 0.7865, 0.8519], ["Zn", 0.007, 0.1437, 0.8278], ["O", 0.6949, 0.0424, 0.6827], ["O", 0.6892, 0.532, 0.686], ["O", 0.1546, 0.9855, 0.9149], ["In", 0.8475, 0.5229, 0.6595], ["Zn", 0.3294, 0.4829, 0.938], ["In", 0.9842, 0.4742, 0.881], ["In", 0.7885, 0.6184, 0.8802], ["Zn", 0.4514, 0.6262, 0.7824], ["O", 0.6053, 0.317, 0.7862], ["O", 0.6814, 0.3472, 0.6369], ["O", 0.8268, 0.1556, 0.9613], ["O", 0.9628, 0.6277, 0.9071], ["O", 0.7223, 0.2518, 0.7378], ["O", 0.3295, 0.1512, 0.9603], ["O", 0.4902, 0.9807, 0.9602], ["O", 0.7493, 0.1726, 0.7991], ["O", 0.549, 0.9196, 0.7457], ["O", 0.1707, 0.3488, 0.6383], ["In", 0.8574, 0.0214, 0.6611], ["O", 0.4823, 0.2558, 0.842], ["O", 0.8291, 0.4793, 0.8508], ["In", 0.7677, 0.7836, 0.8267], ["O", 0.3302, 0.6492, 0.9601], ["Zn", 0.468, 0.4261, 0.835], ["O", 0.6415, 0.8188, 0.7972], ["O", 0.1781, 0.8538, 0.6384], ["O", 0.0049, 0.1791, 0.6911], ["O", 0.497, 0.8157, 0.8566], ["O", 0.3171, 0.6456, 0.8031], ["In", 0.3217, 0.0422, 0.8203], ["O", 0.1943, 0.0503, 0.6859], ["O", 0.3804, 0.0941, 0.7459], ["Zn", 0.5354, 0.5705, 0.7166], ["Zn", 0.0115, 0.3596, 0.6577], ["In", 0.1761, 0.3087, 0.8825], ["O", 0.0142, 0.505, 0.7971], ["O", 0.5152, 0.5177, 0.6373], ["O", 0.6602, 0.3167, 0.9615], ["O", 0.0853, 0.2878, 0.801], ["O", 0.5312, 0.4091, 0.7368], ["Zn", 0.8331, 0.9881, 0.9368], ["O", 0.4926, 0.4815, 0.9605], ["O", 0.8705, 0.3689, 0.6852], ["Zn", 0.0215, 0.8635, 0.6593], ["O", 0.2248, 0.2353, 0.7385], ["In", 0.7181, 0.8929, 0.7555], ["O", 0.0034, 0.3126, 0.8589], ["O", 0.654, 0.1371, 0.8569], ["O", 0.353, 0.8508, 0.6848], ["Zn", 0.188, 0.1928, 0.6601], ["O", 0.8512, 0.1888, 0.6367], ["Zn", 0.1697, 0.1526, 0.94], ["In", 0.096, 0.9585, 0.8736], ["In", 0.9934, 0.8172, 0.9371], ["O", 0.3232, 0.4642, 0.8533], ["In", 0.8705, 0.7293, 0.7154], ["O", 0.3832, 0.5891, 0.7409], ["O", 0.991, 0.9914, 0.9598], ["O", 0.3497, 0.1924, 0.6369], ["In", 0.999, 0.3165, 0.9381], ["Zn", 0.1726, 0.6513, 0.9381], ["O", 0.8553, 0.8467, 0.682], ["In", 0.3801, 0.765, 0.7227], ["Zn", 0.3225, 0.9871, 0.9361], ["O", 0.6559, 0.4804, 0.913], ["O", 0.021, 0.0248, 0.6367], ["O", 0.4714, 0.0056, 0.8032], ["O", 0.848, 0.6874, 0.6359], ["Zn", 0.0412, 0.0807, 0.7244], ["O", 0.4864, 0.1514, 0.9145], ["O", 0.5147, 0.2189, 0.6862], ["Zn", 0.1811, 0.6942, 0.6607], ["In", 0.8386, 0.195, 0.7129], ["In", 0.8197, 0.4788, 0.9378], ["O", 0.2924, 0.9689, 0.8616], ["O", 0.3157, 0.8117, 0.9133], ["In", 0.3489, 0.0277, 0.6637], ["In", 0.1823, 0.9345, 0.7606], ["In", 0.6162, 0.9691, 0.8247], ["O", 0.5112, 0.0219, 0.6373], ["O", 0.697, 0.7049, 0.742], ["In", 0.9824, 0.6521, 0.8215], ["O", 0.6646, 0.8242, 0.9598], ["O", 0.9988, 0.4938, 0.9603], ["In", 0.6873, 0.2969, 0.8255], ["In", 0.6916, 0.5268, 0.7694], ["O", 0.0096, 0.9056, 0.7394], ["O", 0.827, 0.6524, 0.9617], ["Zn", 0.4741, 0.3128, 0.9333], ["O", 0.6793, 0.9959, 0.9133], ["Zn", 0.6867, 0.686, 0.6595], ["O", 0.6296, 0.6145, 0.8532], ["O", 0.8223, 0.6668, 0.8], ["In", 0.654, 0.1504, 0.9365], ["O", 0.1863, 0.5381, 0.6898], ["O", 0.0284, 0.3828, 0.7376], ["O", 0.2317, 0.1077, 0.7919], ["O", 0.4831, 0.4759, 0.794], ["O", 0.1316, 0.6262, 0.8518], ["In", 0.5236, 0.8603, 0.6616], ["In", 0.1668, 0.4735, 0.8253], ["O", 0.1591, 0.8134, 0.9597], ["Zn", 0.5184, 0.3591, 0.6585], ["O", 0.0213, 0.5259, 0.6369], ["In", 0.9318, 0.2959, 0.7764], ["In", 0.2162, 0.4025, 0.7203], ["O", 0.1586, 0.826, 0.8001], ["In", 0.31, 0.7913, 0.8694], ["Zn", 0.3514, 0.197, 0.7112], ["O", 0.1908, 0.7345, 0.7424], ["O", 0.3367, 0.3687, 0.6875], ["Zn", 0.4819, 0.6424, 0.8709], ["Zn", 0.4905, 0.1535, 0.875], ["Zn", 0.6826, 0.1892, 0.6579], ["In", 0.0236, 0.5527, 0.7184], ["O", 0.8259, 0.7937, 0.9104], ["O", 0.1379, 0.1391, 0.8545], ["O", 0.9805, 0.1524, 0.9089], ["O", 0.6804, 0.8496, 0.6368], ["O", 0.3447, 0.6886, 0.6369], ["In", 0.3465, 0.5242, 0.6602], ["O", 0.5128, 0.6886, 0.6862], ["Zn", 0.6653, 0.367, 0.7147]]}, "structure_after_r2scan": {"lattice_angstrom": [[9.567, 5.524, 0.0], [-9.567, 5.524, 0.0], [0.0, 0.0, 46.951]], "sites_fractional": [["Ga", 0.0061, 0.5085, 0.5974], ["Ga", 0.1707, 0.841, 0.5984], ["Ga", 0.0059, 0.0077, 0.5974], ["Ga", 0.1693, 0.3389, 0.5981], ["Ga", 0.337, 0.6741, 0.5971], ["Ga", 0.3382, 0.1751, 0.5977], ["Ga", 0.5055, 0.5067, 0.5977], ["Ga", 0.6715, 0.8398, 0.5971], ["Ga", 0.5037, 0.0077, 0.5973], ["Ga", 0.6715, 0.3398, 0.5972], ["Ga", 0.8384, 0.6744, 0.5969], ["Ga", 0.839, 0.1743, 0.5973], ["N", 0.1715, 0.6753, 0.5839], ["N", 0.3368, 0.0068, 0.5842], ["N", 0.1715, 0.1746, 0.5839], ["N", 0.3369, 0.5058, 0.5845], ["N", 0.5044, 0.8405, 0.5841], ["N", 0.5053, 0.3405, 0.5838], ["N", 0.6705, 0.6731, 0.5837], ["N", 0.8382, 0.0066, 0.584], ["N", 0.6711, 0.1726, 0.5839], ["N", 0.8383, 0.5064, 0.5839], ["N", 0.0056, 0.841, 0.5839], ["N", 0.0051, 0.3411, 0.5839], ["Ga", 0.1672, 0.6681, 0.5425], ["Ga", 0.3335, 0.0007, 0.5426], ["Ga", 0.1674, 0.1679, 0.5425], ["Ga", 0.3336, 0.5004, 0.5427], ["Ga", 0.5006, 0.8344, 0.5424], ["Ga", 0.5007, 0.3342, 0.5424], ["Ga", 0.6671, 0.6673, 0.5423], ["Ga", 0.8342, 0.0009, 0.5424], ["Ga", 0.6673, 0.1674, 0.5424], ["Ga", 0.834, 0.5007, 0.5424], ["Ga", 0.0011, 0.8345, 0.5424], ["Ga", 0.0009, 0.3345, 0.5424], ["N", 0.0, 0.5, 0.5286], ["N", 0.1667, 0.8333, 0.5286], ["N", 0.0, 0.0, 0.5286], ["N", 0.1667, 0.3333, 0.5286], ["N", 0.3333, 0.6667, 0.5286], ["N", 0.3333, 0.1667, 0.5286], ["N", 0.5, 0.5, 0.5286], ["N", 0.6667, 0.8333, 0.5286], ["N", 0.5, 0.0, 0.5286], ["N", 0.6667, 0.3333, 0.5286], ["N", 0.8333, 0.6667, 0.5286], ["N", 0.8333, 0.1667, 0.5286], ["Ga", 0.0, 0.5, 0.487], ["Ga", 0.1667, 0.8333, 0.487], ["Ga", 0.0, 0.0, 0.487], ["Ga", 0.1667, 0.3333, 0.487], ["Ga", 0.3333, 0.6667, 0.487], ["Ga", 0.3333, 0.1667, 0.487], ["Ga", 0.5, 0.5, 0.487], ["Ga", 0.6667, 0.8333, 0.487], ["Ga", 0.5, 0.0, 0.487], ["Ga", 0.6667, 0.3333, 0.487], ["Ga", 0.8333, 0.6667, 0.487], ["Ga", 0.8333, 0.1667, 0.487], ["N", 0.1667, 0.6667, 0.4733], ["N", 0.3333, 1.0, 0.4733], ["N", 0.1667, 0.1667, 0.4733], ["N", 0.3333, 0.5, 0.4733], ["N", 0.5, 0.8333, 0.4733], ["N", 0.5, 0.3333, 0.4733], ["N", 0.6667, 0.6667, 0.4733], ["N", 0.8333, 1.0, 0.4733], ["N", 0.6667, 0.1667, 0.4733], ["N", 0.8333, 0.5, 0.4733], ["N", 0.0, 0.8333, 0.4733], ["N", 1.0, 0.3333, 0.4733], ["Ga", 0.1667, 0.6667, 0.4316], ["Ga", 0.3333, 1.0, 0.4316], ["Ga", 0.1667, 0.1667, 0.4316], ["Ga", 0.3333, 0.5, 0.4316], ["Ga", 0.5, 0.8333, 0.4316], ["Ga", 0.5, 0.3333, 0.4316], ["Ga", 0.6667, 0.6667, 0.4316], ["Ga", 0.8333, 1.0, 0.4316], ["Ga", 0.6667, 0.1667, 0.4316], ["Ga", 0.8333, 0.5, 0.4316], ["Ga", 0.0, 0.8333, 0.4316], ["Ga", 1.0, 0.3333, 0.4316], ["N", 0.0, 0.5, 0.418], ["N", 0.1667, 0.8333, 0.418], ["N", 0.0, 0.0, 0.418], ["N", 0.1667, 0.3333, 0.418], ["N", 0.3333, 0.6667, 0.418], ["N", 0.3333, 0.1667, 0.418], ["N", 0.5, 0.5, 0.418], ["N", 0.6667, 0.8333, 0.418], ["N", 0.5, 0.0, 0.418], ["N", 0.6667, 0.3333, 0.418], ["N", 0.8333, 0.6667, 0.418], ["N", 0.8333, 0.1667, 0.418], ["Ga", 0.0, 0.5, 0.3763], ["Ga", 0.1667, 0.8333, 0.3763], ["Ga", 0.0, 0.0, 0.3763], ["Ga", 0.1667, 0.3333, 0.3763], ["Ga", 0.3333, 0.6667, 0.3763], ["Ga", 0.3333, 0.1667, 0.3763], ["Ga", 0.5, 0.5, 0.3763], ["Ga", 0.6667, 0.8333, 0.3763], ["Ga", 0.5, 0.0, 0.3763], ["Ga", 0.6667, 0.3333, 0.3763], ["Ga", 0.8333, 0.6667, 0.3763], ["Ga", 0.8333, 0.1667, 0.3763], ["N", 0.1667, 0.6667, 0.3627], ["N", 0.3333, 1.0, 0.3627], ["N", 0.1667, 0.1667, 0.3627], ["N", 0.3333, 0.5, 0.3627], ["N", 0.5, 0.8333, 0.3627], ["N", 0.5, 0.3333, 0.3627], ["N", 0.6667, 0.6667, 0.3627], ["N", 0.8333, 1.0, 0.3627], ["N", 0.6667, 0.1667, 0.3627], ["N", 0.8333, 0.5, 0.3627], ["N", 0.0, 0.8333, 0.3627], ["N", 1.0, 0.3333, 0.3627], ["H", 0.3333, 1.0, 0.341], ["H", 0.1667, 0.1667, 0.341], ["H", 0.3333, 0.5, 0.341], ["H", 0.5, 0.8333, 0.341], ["H", 0.6667, 0.6667, 0.341], ["H", 0.6667, 0.1667, 0.341], ["H", 0.8333, 0.5, 0.341], ["H", 0.0, 0.8333, 0.341], ["H", 1.0, 0.3333, 0.341], ["Ga", 0.9962, 0.4939, 0.0003], ["Ga", 0.162, 0.8254, 0.9994], ["Ga", 0.9945, 0.994, 0.9997], ["Ga", 0.162, 0.3257, 0.0007], ["Ga", 0.3284, 0.6575, 0.9995], ["Ga", 0.329, 0.1588, 0.9992], ["Ga", 0.4935, 0.49, 0.9998], ["Ga", 0.6616, 0.8261, 0.9997], ["Ga", 0.4927, 0.99, 0.9999], ["Ga", 0.6598, 0.324, 0.0009], ["Ga", 0.8278, 0.659, 0.0014], ["Ga", 0.8271, 0.1589, 0.0008], ["N", 0.1631, 0.6601, 0.0134], ["N", 0.3279, 0.9919, 0.0134], ["N", 0.1622, 0.159, 0.0136], ["N", 0.3289, 0.4927, 0.0138], ["N", 0.4951, 0.825, 0.0133], ["N", 0.4946, 0.3255, 0.0139], ["N", 0.6607, 0.6594, 0.0135], ["N", 0.828, 0.9925, 0.0137], ["N", 0.6597, 0.1573, 0.0139], ["N", 0.8287, 0.4922, 0.0138], ["N", 0.996, 0.8275, 0.0133], ["N", 0.9949, 0.3269, 0.0137], ["Ga", 0.1667, 0.6663, 0.055], ["Ga", 0.3328, 0.9992, 0.0549], ["Ga", 0.1665, 0.1657, 0.055], ["Ga", 0.3331, 0.4994, 0.0552], ["Ga", 0.4995, 0.8324, 0.055], ["Ga", 0.4991, 0.3324, 0.0552], ["Ga", 0.6656, 0.6658, 0.0551], ["Ga", 0.8329, 0.9989, 0.0552], ["Ga", 0.6656, 0.1653, 0.0553], ["Ga", 0.833, 0.499, 0.0554], ["Ga", 0.0002, 0.8332, 0.055], ["Ga", 0.9996, 0.3328, 0.0553], ["N", 0.0, 0.5, 0.0689], ["N", 0.1667, 0.8333, 0.0689], ["N", 0.0, 0.0, 0.0689], ["N", 0.1667, 0.3333, 0.0689], ["N", 0.3333, 0.6667, 0.0689], ["N", 0.3333, 0.1667, 0.0689], ["N", 0.5, 0.5, 0.0689], ["N", 0.6667, 0.8333, 0.0689], ["N", 0.5, 0.0, 0.0689], ["N", 0.6667, 0.3333, 0.0689], ["N", 0.8333, 0.6667, 0.0689], ["N", 0.8333, 0.1667, 0.0689], ["Ga", 0.0, 0.5, 0.1106], ["Ga", 0.1667, 0.8333, 0.1106], ["Ga", 0.0, 0.0, 0.1106], ["Ga", 0.1667, 0.3333, 0.1106], ["Ga", 0.3333, 0.6667, 0.1106], ["Ga", 0.3333, 0.1667, 0.1106], ["Ga", 0.5, 0.5, 0.1106], ["Ga", 0.6667, 0.8333, 0.1106], ["Ga", 0.5, 0.0, 0.1106], ["Ga", 0.6667, 0.3333, 0.1106], ["Ga", 0.8333, 0.6667, 0.1106], ["Ga", 0.8333, 0.1667, 0.1106], ["N", 0.1667, 0.6667, 0.1243], ["N", 0.3333, 1.0, 0.1243], ["N", 0.1667, 0.1667, 0.1243], ["N", 0.3333, 0.5, 0.1243], ["N", 0.5, 0.8333, 0.1243], ["N", 0.5, 0.3333, 0.1243], ["N", 0.6667, 0.6667, 0.1243], ["N", 0.8333, 1.0, 0.1243], ["N", 0.6667, 0.1667, 0.1243], ["N", 0.8333, 0.5, 0.1243], ["N", 0.0, 0.8333, 0.1243], ["N", 1.0, 0.3333, 0.1243], ["Ga", 0.1667, 0.6667, 0.166], ["Ga", 0.3333, 1.0, 0.166], ["Ga", 0.1667, 0.1667, 0.166], ["Ga", 0.3333, 0.5, 0.166], ["Ga", 0.5, 0.8333, 0.166], ["Ga", 0.5, 0.3333, 0.166], ["Ga", 0.6667, 0.6667, 0.166], ["Ga", 0.8333, 1.0, 0.166], ["Ga", 0.6667, 0.1667, 0.166], ["Ga", 0.8333, 0.5, 0.166], ["Ga", 0.0, 0.8333, 0.166], ["Ga", 1.0, 0.3333, 0.166], ["N", 0.0, 0.5, 0.1796], ["N", 0.1667, 0.8333, 0.1796], ["N", 0.0, 0.0, 0.1796], ["N", 0.1667, 0.3333, 0.1796], ["N", 0.3333, 0.6667, 0.1796], ["N", 0.3333, 0.1667, 0.1796], ["N", 0.5, 0.5, 0.1796], ["N", 0.6667, 0.8333, 0.1796], ["N", 0.5, 0.0, 0.1796], ["N", 0.6667, 0.3333, 0.1796], ["N", 0.8333, 0.6667, 0.1796], ["N", 0.8333, 0.1667, 0.1796], ["Ga", 0.0, 0.5, 0.2213], ["Ga", 0.1667, 0.8333, 0.2213], ["Ga", 0.0, 0.0, 0.2213], ["Ga", 0.1667, 0.3333, 0.2213], ["Ga", 0.3333, 0.6667, 0.2213], ["Ga", 0.3333, 0.1667, 0.2213], ["Ga", 0.5, 0.5, 0.2213], ["Ga", 0.6667, 0.8333, 0.2213], ["Ga", 0.5, 0.0, 0.2213], ["Ga", 0.6667, 0.3333, 0.2213], ["Ga", 0.8333, 0.6667, 0.2213], ["Ga", 0.8333, 0.1667, 0.2213], ["N", 0.1667, 0.6667, 0.2349], ["N", 0.3333, 1.0, 0.2349], ["N", 0.1667, 0.1667, 0.2349], ["N", 0.3333, 0.5, 0.2349], ["N", 0.5, 0.8333, 0.2349], ["N", 0.5, 0.3333, 0.2349], ["N", 0.6667, 0.6667, 0.2349], ["N", 0.8333, 1.0, 0.2349], ["N", 0.6667, 0.1667, 0.2349], ["N", 0.8333, 0.5, 0.2349], ["N", 0.0, 0.8333, 0.2349], ["N", 1.0, 0.3333, 0.2349], ["H", 0.3333, 1.0, 0.2566], ["H", 0.1667, 0.1667, 0.2566], ["H", 0.3333, 0.5, 0.2566], ["H", 0.5, 0.8333, 0.2566], ["H", 0.6667, 0.6667, 0.2566], ["H", 0.6667, 0.1667, 0.2566], ["H", 0.8333, 0.5, 0.2566], ["H", 0.0, 0.8333, 0.2566], ["H", 1.0, 0.3333, 0.2566], ["In", 0.6435, 0.6432, 0.9362], ["O", 0.2956, 0.3075, 0.9148], ["O", 0.1549, 0.3153, 0.9614], ["O", 0.0008, 0.6768, 0.6866], ["Zn", 0.1782, 0.6615, 0.7808], ["In", 0.3684, 0.264, 0.7702], ["O", 0.8308, 0.5363, 0.7369], ["O", 0.8031, 0.9783, 0.8418], ["In", 0.5514, 0.0946, 0.7642], ["O", 0.8217, 0.3084, 0.9115], ["In", 0.8023, 0.1101, 0.8789], ["O", 0.1328, 0.4676, 0.9093], ["In", 0.484, 0.813, 0.9335], ["O", 0.4747, 0.6384, 0.9122], ["O", 0.8637, 0.0738, 0.7473], ["O", 0.9272, 0.7729, 0.8513], ["Zn", 0.9897, 0.1275, 0.8279], ["O", 0.6902, 0.0364, 0.6823], ["O", 0.6807, 0.5264, 0.6857], ["O", 0.1457, 0.9788, 0.9148], ["In", 0.8417, 0.5182, 0.6592], ["Zn", 0.3205, 0.476, 0.9379], ["In", 0.971, 0.4624, 0.8807], ["In", 0.7764, 0.6073, 0.8799], ["Zn", 0.4329, 0.6058, 0.7814], ["O", 0.5885, 0.2993, 0.786], ["O", 0.6767, 0.3438, 0.6368], ["O", 0.8184, 0.15, 0.9614], ["O", 0.9534, 0.6194, 0.9067], ["O", 0.7102, 0.2374, 0.7383], ["O", 0.3229, 0.1467, 0.9603], ["O", 0.4821, 0.975, 0.9602], ["O", 0.7317, 0.1547, 0.7989], ["O", 0.5312, 0.9026, 0.745], ["O", 0.1672, 0.3446, 0.6383], ["In", 0.8535, 0.0167, 0.661], ["O", 0.4662, 0.2398, 0.8416], ["O", 0.814, 0.4651, 0.8507], ["In", 0.7513, 0.7677, 0.8262], ["O", 0.3222, 0.6441, 0.96], ["Zn", 0.4529, 0.4112, 0.8348], ["O", 0.6256, 0.8034, 0.7969], ["O", 0.1749, 0.85, 0.6383], ["O", 0.0001, 0.1741, 0.6918], ["O", 0.4783, 0.7987, 0.8558], ["O", 0.2985, 0.6238, 0.802], ["In", 0.3041, 0.0238, 0.8199], ["O", 0.1876, 0.0408, 0.6851], ["O", 0.3651, 0.0779, 0.7457], ["Zn", 0.5188, 0.5523, 0.7158], ["Zn", 0.0071, 0.3556, 0.6576], ["In", 0.1618, 0.2959, 0.8826], ["O", 0.9955, 0.4868, 0.797], ["O", 0.5116, 0.5151, 0.6374], ["O", 0.6535, 0.3115, 0.9615], ["O", 0.0668, 0.27, 0.8008], ["O", 0.5171, 0.3914, 0.7365], ["Zn", 0.8239, 0.9828, 0.9372], ["O", 0.4849, 0.4774, 0.9605], ["O", 0.86, 0.3604, 0.6851], ["Zn", 0.0194, 0.8608, 0.6601], ["O", 0.2107, 0.2208, 0.7381], ["In", 0.6993, 0.8757, 0.755], ["O", 0.9876, 0.2986, 0.8587], ["O", 0.6382, 0.1217, 0.8568], ["O", 0.3449, 0.8431, 0.6843], ["Zn", 0.1834, 0.1868, 0.6597], ["O", 0.8492, 0.1853, 0.6367], ["Zn", 0.1625, 0.1469, 0.9403], ["In", 0.0795, 0.9444, 0.8739], ["In", 0.9852, 0.8127, 0.9374], ["O", 0.308, 0.449, 0.8531], ["In", 0.8536, 0.715, 0.715], ["O", 0.3661, 0.5699, 0.7401], ["O", 0.9842, 0.9869, 0.96], ["O", 0.3465, 0.189, 0.6368], ["In", 0.9899, 0.3096, 0.9381], ["Zn", 0.1633, 0.645, 0.9382], ["O", 0.8482, 0.8412, 0.6821], ["In", 0.3657, 0.7462, 0.7213], ["Zn", 0.3135, 0.9806, 0.936], ["O", 0.6472, 0.4743, 0.9133], ["O", 0.0173, 0.021, 0.6368], ["O", 0.454, 0.9876, 0.8028], ["O", 0.8451, 0.6841, 0.6359], ["Zn", 0.0258, 0.066, 0.7254], ["O", 0.4768, 0.1441, 0.9143], ["O", 0.5064, 0.2109, 0.6861], ["Zn", 0.1751, 0.689, 0.6604], ["In", 0.8292, 0.1857, 0.7129], ["In", 0.812, 0.4736, 0.9379], ["O", 0.2757, 0.9545, 0.8615], ["O", 0.305, 0.8029, 0.9132], ["In", 0.3451, 0.0223, 0.6631], ["In", 0.1682, 0.9149, 0.7599], ["In", 0.6, 0.9529, 0.8243], ["O", 0.5087, 0.0182, 0.6372], ["O", 0.6798, 0.688, 0.7416], ["In", 0.9659, 0.6358, 0.8212], ["O", 0.6573, 0.8191, 0.9597], ["O", 0.9921, 0.4888, 0.9602], ["In", 0.671, 0.2812, 0.8255], ["In", 0.6748, 0.5097, 0.7691], ["O", 0.9951, 0.8893, 0.7391], ["O", 0.8198, 0.6475, 0.9617], ["Zn", 0.4659, 0.3071, 0.933], ["O", 0.6678, 0.9883, 0.9133], ["Zn", 0.683, 0.6823, 0.6588], ["O", 0.6145, 0.5997, 0.8532], ["O", 0.8044, 0.649, 0.7998], ["In", 0.6445, 0.1444, 0.9365], ["O", 0.1757, 0.5281, 0.6895], ["O", 0.0141, 0.3696, 0.7375], ["O", 0.2137, 0.0885, 0.7914], ["O", 0.4669, 0.4582, 0.7936], ["O", 0.1169, 0.6114, 0.8513], ["In", 0.5182, 0.8552, 0.6615], ["In", 0.1497, 0.4559, 0.825], ["O", 0.1517, 0.8091, 0.9598], ["Zn", 0.5127, 0.3544, 0.6586], ["O", 0.0167, 0.5217, 0.6369], ["In", 0.9144, 0.2798, 0.7763], ["In", 0.1986, 0.3845, 0.7193], ["O", 0.1417, 0.8066, 0.7995], ["In", 0.2936, 0.777, 0.8695], ["Zn", 0.341, 0.1861, 0.7112], ["O", 0.1781, 0.7198, 0.7419], ["O", 0.3319, 0.3635, 0.6873], ["Zn", 0.4665, 0.6275, 0.8708], ["Zn", 0.4735, 0.1375, 0.8748], ["Zn", 0.6801, 0.1856, 0.6573], ["In", 0.01, 0.5406, 0.7182], ["O", 0.8184, 0.7864, 0.91], ["O", 0.1206, 0.1248, 0.8548], ["O", 0.9676, 0.1429, 0.9089], ["O", 0.6764, 0.8456, 0.6369], ["O", 0.3414, 0.6844, 0.6367], ["In", 0.3412, 0.5191, 0.6599], ["O", 0.5012, 0.6828, 0.6869], ["Zn", 0.6547, 0.3536, 0.7147]]}, "definitions": "The barrier for holes is the channel's valence edge less the insulator's, and that for electrons is the insulator's conduction edge less the channel's. By our own rule, the glass's valence edge passes over one filled level for every 20 anions, which in oxides usually puts it 0.2 to 0.7 eV under the highest, and with nitrogen can put it further. Its conduction edge passes over up to as many empty levels that are spread over fewer than ten atoms.", "run_times": ["r²SCAN and HSE06 on the channel's crystal (4 atoms): 11 s on 16 vCPUs (Intel Xeon).", "melt, quench and vibrations of the glass with PET-MAD, 6 runs (122 atoms): 1,154 to 4,194 s each on 4 vCPUs (AMD EPYC, Intel Xeon).", "r²SCAN relaxation of the glass in the DFT code, 6 runs (122 atoms): 116 to 1,095 s each on 16 vCPUs (AMD EPYC, Intel Xeon).", "levels of the glass in the DFT code, once with HSE06 and twice with dielectric-dependent PBE0, 6 runs (122 atoms): 378 to 1,961 s each on 16 vCPUs (AMD EPYC, Intel Xeon).", "melt and quench of the insulator on the channel with PET-MAD, 10 runs (308 atoms): 1,093 to 2,309 s each on 16 vCPUs (AMD EPYC, Intel Xeon).", "r²SCAN relaxation of the stack in the DFT code, 10 runs (398 atoms): 388 to 979 s each on 16 vCPUs (AMD EPYC, Intel Xeon)."]}